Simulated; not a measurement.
{"material": "CoSn₂ on N-terminated diamond(111)", "family": "contacts to diamond", "design": {"semiconductor": "diamond", "face": "(111)", "contact": "CoSn2", "termination": "N"}, "name": "CoSn₂ on N-terminated diamond(111)", "semiconductor": "diamond", "semiconductor_face": "(111)", "contact": "CoSn2", "contact_structure": "relaxed from COD 1524261", "contact_space_group": "I4/mcm", "spin": "none, so any magnetic order is left out", "terminating_element": "N", "segregated_element": null, "method": "Periodic cells of alternating semiconductor and contact, each with two interfaces and its own orientation of the contact, which takes the strain. The learned potential PET-MAD chose each cell's endings and arrangement. Our DFT code then relaxed all but the semiconductor's middle in r²SCAN (PAW, 480 eV). A barrier joins r²SCAN's Fermi level to the bulk's HSE06 band edges through the electrostatic potential in that middle, with spin–orbit coupling in the valence edge. It and the interface energy are means of the cell's two interfaces. The interface energy is against the bulk semiconductor and the strained contact, whose strain energy is the learned potential's, at the chemical potentials given, which are in the middle of any range that is left free, and against the pure element for any added atoms. That with no reservoir has each cell at the potentials that favour it least, of those that the two crystals allow. A relaxation has settled once its forces are under 0.12 eV/Å and the next step promises under 0.03 eV, or once they are under 0.35 eV/Å and two steps have gained under 0.03 eV.", "check_against_measurements": {"summary": "This method failed its comparison with measurements on such contacts. Against published hole barriers of 38 contacts on bare or terminated diamond, it was 0.62 eV off (root mean square), and 0.31 eV too high on average. The difference between two contacts or terminations was 0.66 eV off, which ties with the 0.67 eV of predicting none. Compounds and interface energies are unchecked. That comparison came before terminated faces were made to keep their order, and a rerun of most of those cases was no better. The calculated gap is 5.30 eV, against a measured 5.47 (as quoted by Baumann and Nemanich, Journal of Applied Physics 83, 2072, 1998). So these values are this method's, and aren't known to be a real contact's.", "properties": {}}, "notes": ["with one cell, the barrier is that of the arrangement found, and another search could give a different one", "every interface is clean and at 0 K; the search lets the outer 3 to 4 Å of each crystal mix, which for a reactive metal can take up most or all of the contact, as that may be only 11 Å thick", "the search is short and can miss the lowest arrangement, and the barriers have no image lowering or band bending", "the k-mesh is shifted to leave out the zone's centre, so states at a band's very edge aren't sampled; a negative barrier means that the Fermi level lies in the band, and its size is rough", "VASP supplied the band edges' small steps from the k-mesh to the true extrema, and the spin–orbit shift", "each face has one terminating atom for each of its outer atoms, and the search favoured arrangements that keep that layer on it under the contact"], "electron_barrier_eV": 1.03, "hole_barrier_eV": 4.27, "hse06_band_gap_eV": 5.3, "interface_energy_J_per_m2": 3.49, "interface_energy_with_no_reservoir_J_per_m2": 3.49, "values_are": "means over the cells", "cells_without_a_result": 0, "barrier_standard_error_eV": 0.17, "barrier_standard_error_is": "from the 0.17 eV by which such a contact's cells usually scatter", "chemical_potentials_against_the_elements_eV": {"C": 0.0, "Co": 0.03, "Sn": 0.03}, "cells": [{"contact_face": "(112)", "contact_strains_percent": [-2.3, -3.5], "area_angstrom2": 43.9, "formula": "C144Co10N16Sn22", "electron_barrier_eV": 1.03, "hole_barrier_eV": 4.27, "interface_energy_J_per_m2": 3.49, "k_mesh": [6, 4, 1], "largest_force_eV_per_angstrom": 0.265, "relaxation_settled": true, "thickest_mixed_layer_angstrom": 0.0, "contact_atoms": 32, "contact_atoms_over_3.6_angstrom_from_the_semiconductors": 32, "structure_from_the_learned_potential": {"lattice_angstrom": [[5.035, 0.0, 0.0], [0.0, 8.722, 0.0], [0.664, -3.273, 37.082]], "species": ["Sn", "Sn", "Co", "Co", "Sn", "Sn", "Sn", "Sn", "N", "N", "N", "N", "N", "N", "N", "N", "C", "C", "C", "C", "C", "C", "C", "C", "C", "C", "C", "C", "C", "C", "C", "C", "C", "C", "C", "C", "C", "C", "C", "C", "C", "C", "C", "C", "C", "C", "C", "C", "C", "C", "C", "C", "C", "C", "C", "C", "C", "C", "C", "C", "C", "C", "C", "C", "C", "C", "C", "C", "C", "C", "C", "C", "C", "C", "C", "C", "C", "C", "C", "C", "C", "C", "C", "C", "C", "C", "C", "C", "C", "C", "C", "C", "C", "C", "C", "C", "C", "C", "C", "C", "C", "C", "C", "C", "C", "C", "C", "C", "C", "C", "C", "C", "C", "C", "C", "C", "C", "C", "C", "C", "C", "C", "C", "C", "C", "C", "C", "C", "C", "C", "C", "C", "C", "C", "C", "C", "C", "C", "C", "C", "C", "C", "C", "C", "C", "C", "C", "C", "C", "C", "C", "C", "C", "C", "C", "C", "C", "C", "C", "C", "N", "N", "N", "N", "N", "N", "N", "N", "Sn", "Sn", "Sn", "Sn", "Co", "Co", "Sn", "Sn", "Co", "Co", "Sn", "Sn", "Sn", "Sn", "Co", "Co", "Sn", "Sn", "Sn", "Sn", "Co", "Co", "Sn", "Sn"], "cartesian_positions_angstrom": [[0.221, 1.976, -16.399], [1.48, 6.337, -15.466], [0.113, 8.539, -14.948], [0.112, 4.133, -14.953], [2.623, 3.575, -14.694], [2.623, 0.379, -14.681], [4.102, 6.337, -13.75], [0.11, 1.981, -13.314], [0.002, 8.724, -10.5], [2.522, 4.363, -10.524], [5.042, 4.365, -10.527], [1.261, 2.184, -10.509], [3.781, 6.54, -10.538], [3.781, 2.182, -10.509], [2.518, -0.006, -10.501], [1.258, 6.537, -10.519], [2.522, 2.922, -10.005], [3.784, 5.086, -10.011], [1.262, 5.089, -10.005], [0.006, 7.264, -10.015], [1.262, 0.723, -9.998], [3.776, 0.724, -10.0], [2.515, 7.258, -10.014], [0.0, 2.926, -10.001], [1.262, 0.724, -8.466], [1.259, 5.086, -8.471], [3.776, 5.09, -8.474], [3.777, 0.727, -8.47], [-0.002, 7.27, -8.48], [2.52, 2.904, -8.47], [2.518, 7.267, -8.478], [0.002, 2.906, -8.471], [3.777, 3.634, -7.967], [3.776, 7.995, -7.962], [1.258, 7.991, -7.962], [1.261, 3.631, -7.961], [0.001, 5.818, -7.966], [0.0, 1.454, -7.961], [2.517, 5.814, -7.965], [2.519, 1.453, -7.957], [3.779, 3.638, -6.424], [3.777, 7.998, -6.42], [1.262, 3.637, -6.419], [5.038, 1.455, -6.419], [1.259, 7.994, -6.421], [5.034, 5.815, -6.422], [2.521, 1.456, -6.415], [2.521, 5.82, -6.422], [2.517, 0.001, -5.909], [0.002, 8.722, -5.908], [2.521, 4.365, -5.911], [3.779, 6.546, -5.908], [1.261, 2.184, -5.908], [5.038, 4.362, -5.911], [3.78, 2.185, -5.91], [1.258, 6.541, -5.913], [2.514, -0.003, -4.368], [0.001, -0.003, -4.367], [2.517, 4.358, -4.37], [3.778, 6.539, -4.368], [1.26, 2.181, -4.367], [5.034, 4.36, -4.37], [1.254, 6.536, -4.372], [3.772, 2.177, -4.371], [3.773, 5.085, -3.853], [1.259, 5.084, -3.853], [0.0, 7.266, -3.852], [3.776, 0.724, -3.854], [2.514, 7.261, -3.855], [1.257, 0.727, -3.852], [-0.004, 2.903, -3.856], [2.519, 2.906, -3.853], [3.777, 5.088, -2.313], [1.259, 5.088, -2.313], [0.0, 7.268, -2.313], [3.777, 0.727, -2.313], [2.518, 7.268, -2.313], [1.259, 0.727, -2.313], [0.0, 2.907, -2.313], [2.518, 2.907, -2.313], [0.0, 5.814, -1.799], [2.518, 5.814, -1.799], [1.259, 7.995, -1.799], [0.0, 1.454, -1.799], [3.777, 7.995, -1.799], [2.518, 1.454, -1.799], [1.259, 3.634, -1.799], [3.777, 3.634, -1.799], [0.0, 5.814, -0.257], [2.518, 5.814, -0.257], [1.259, 7.995, -0.257], [0.0, 1.454, -0.257], [3.777, 7.995, -0.257], [2.518, 1.454, -0.257], [1.259, 3.634, -0.257], [3.777, 3.634, -0.257], [1.259, 6.541, 0.257], [3.777, 6.541, 0.257], [2.518, 0.0, 0.257], [1.259, 2.18, 0.257], [0.0, 0.0, 0.257], [3.777, 2.18, 0.257], [2.518, 4.361, 0.257], [0.0, 4.361, 0.257], [1.259, 6.541, 1.799], [3.777, 6.541, 1.799], [2.518, 0.0, 1.799], [1.259, 2.18, 1.799], [0.0, 8.722, 1.799], [3.777, 2.18, 1.799], [2.518, 4.361, 1.799], [0.0, 4.361, 1.799], [2.518, 7.268, 2.313], [0.0, 7.268, 2.313], [3.777, 0.727, 2.313], [2.518, 2.907, 2.313], [1.259, 0.727, 2.313], [0.0, 2.907, 2.313], [3.777, 5.088, 2.313], [1.259, 5.088, 2.313], [2.52, 7.262, 3.853], [0.003, 7.27, 3.852], [3.777, 0.727, 3.857], [2.519, 2.91, 3.856], [1.254, 0.726, 3.856], [0.004, 2.904, 3.854], [3.779, 5.088, 3.854], [1.256, 5.088, 3.856], [1.259, 3.636, 4.364], [3.778, 7.992, 4.359], [2.516, 1.454, 4.362], [2.517, 5.809, 4.363], [5.033, 1.454, 4.368], [1.264, 7.992, 4.363], [3.782, 3.634, 4.366], [5.034, 5.818, 4.363], [1.258, 3.635, 5.905], [3.779, 7.993, 5.9], [2.514, 1.454, 5.906], [2.519, 5.815, 5.905], [-0.003, 1.456, 5.908], [1.263, 7.993, 5.904], [3.773, 3.636, 5.907], [0.002, 5.812, 5.904], [5.038, -0.0, 6.409], [2.521, -0.002, 6.413], [1.26, 6.54, 6.415], [1.256, 2.183, 6.419], [3.773, 2.185, 6.416], [2.516, 4.363, 6.421], [3.778, 6.541, 6.417], [-0.001, 4.36, 6.42], [5.036, 0.007, 7.946], [1.26, 6.538, 7.948], [2.521, 0.002, 7.948], [1.256, 2.178, 7.954], [2.518, 4.366, 7.957], [3.785, 2.178, 7.957], [0.004, 4.356, 7.957], [3.774, 6.539, 7.955], [5.043, 2.904, 8.466], [1.259, 5.09, 8.46], [3.778, 5.09, 8.452], [1.262, 0.727, 8.456], [3.775, 0.723, 8.472], [2.514, 2.908, 8.471], [-0.003, 7.27, 8.466], [2.517, 7.27, 8.468], [1.186, 7.441, 11.308], [2.218, 3.074, 11.763], [3.694, 0.307, 12.686], [3.696, 5.838, 12.685], [1.166, 0.871, 12.948], [1.169, 5.274, 12.948], [4.833, 3.072, 13.459], [1.063, 7.432, 14.392], [4.82, 5.241, 15.211], [4.821, 0.895, 15.211], [2.321, 4.515, 15.15], [2.321, 1.628, 15.152], [3.522, 7.431, 15.942], [4.788, 3.069, 16.708], [3.492, 0.879, 17.538], [3.492, 5.257, 17.539], [0.974, 0.167, 17.54], [0.973, 5.972, 17.541], [2.195, 3.068, 18.368], [3.462, 7.427, 19.136], [2.161, 5.237, 19.866], [2.163, 0.894, 19.863], [4.661, 4.511, 19.928], [4.661, 1.626, 19.926]]}, "structure_relaxed_in_r2scan": {"lattice_angstrom": [[5.035, 0.0, 0.0], [0.0, 8.722, 0.0], [0.632, -3.272, 38.202]], "species": ["Sn", "Sn", "Co", "Co", "Sn", "Sn", "Sn", "Sn", "N", "N", "N", "N", "N", "N", "N", "N", "C", "C", "C", "C", "C", "C", "C", "C", "C", "C", "C", "C", "C", "C", "C", "C", "C", "C", "C", "C", "C", "C", "C", "C", "C", "C", "C", "C", "C", "C", "C", "C", "C", "C", "C", "C", "C", "C", "C", "C", "C", "C", "C", "C", "C", "C", "C", "C", "C", "C", "C", "C", "C", "C", "C", "C", "C", "C", "C", "C", "C", "C", "C", "C", "C", "C", "C", "C", "C", "C", "C", "C", "C", "C", "C", "C", "C", "C", "C", "C", "C", "C", "C", "C", "C", "C", "C", "C", "C", "C", "C", "C", "C", "C", "C", "C", "C", "C", "C", "C", "C", "C", "C", "C", "C", "C", "C", "C", "C", "C", "C", "C", "C", "C", "C", "C", "C", "C", "C", "C", "C", "C", "C", "C", "C", "C", "C", "C", "C", "C", "C", "C", "C", "C", "C", "C", "C", "C", "C", "C", "C", "C", "C", "C", "N", "N", "N", "N", "N", "N", "N", "N", "Sn", "Sn", "Sn", "Sn", "Co", "Co", "Sn", "Sn", "Co", "Co", "Sn", "Sn", "Sn", "Sn", "Co", "Co", "Sn", "Sn", "Sn", "Sn", "Co", "Co", "Sn", "Sn"], "cartesian_positions_angstrom": [[0.245, 1.976, -17.113], [1.435, 6.337, -16.16], [0.097, 8.549, -15.686], [0.096, 4.125, -15.686], [2.594, 3.682, -15.307], [2.595, 0.271, -15.305], [4.096, 6.335, -14.388], [-0.006, 1.976, -14.094], [0.003, 8.721, -10.525], [2.516, 4.366, -10.529], [5.036, 4.359, -10.53], [1.258, 2.183, -10.523], [3.777, 6.542, -10.52], [3.779, 2.182, -10.52], [2.518, 0.004, -10.527], [1.258, 6.543, -10.523], [2.519, 2.91, -10.021], [3.779, 5.087, -10.026], [1.255, 5.089, -10.026], [-0.001, 7.268, -10.024], [1.259, 0.729, -10.025], [3.78, 0.726, -10.025], [2.518, 7.271, -10.025], [0.001, 2.909, -10.024], [1.259, 0.729, -8.48], [1.26, 5.089, -8.482], [3.775, 5.088, -8.482], [3.777, 0.728, -8.48], [0.001, 7.27, -8.48], [2.517, 2.908, -8.478], [2.518, 7.272, -8.48], [-0.0, 2.906, -8.482], [3.776, 3.635, -7.968], [3.777, 7.996, -7.967], [1.259, 7.997, -7.966], [1.258, 3.636, -7.968], [-0.001, 5.814, -7.968], [0.0, 1.454, -7.966], [2.518, 5.817, -7.971], [2.518, 1.456, -7.967], [3.779, 3.633, -6.426], [3.779, 7.996, -6.424], [1.26, 3.633, -6.425], [5.038, 1.454, -6.426], [1.261, 7.996, -6.423], [5.037, 5.815, -6.422], [2.519, 1.455, -6.425], [2.519, 5.815, -6.427], [2.52, 0.002, -5.91], [0.002, 8.724, -5.91], [2.52, 4.36, -5.911], [3.777, 6.542, -5.912], [1.26, 2.18, -5.91], [5.037, 4.36, -5.91], [3.779, 2.18, -5.911], [1.261, 6.542, -5.911], [2.518, 0.001, -4.368], [-0.0, 0.002, -4.369], [2.518, 4.36, -4.369], [3.776, 6.542, -4.37], [1.258, 2.18, -4.369], [5.035, 4.359, -4.368], [1.259, 6.542, -4.37], [3.776, 2.18, -4.369], [3.776, 5.088, -3.856], [1.259, 5.088, -3.856], [-0.001, 7.27, -3.855], [3.777, 0.727, -3.853], [2.517, 7.269, -3.854], [1.258, 0.727, -3.853], [-0.001, 2.905, -3.853], [2.518, 2.907, -3.854], [3.777, 5.088, -2.313], [1.259, 5.088, -2.313], [0.0, 7.268, -2.313], [3.777, 0.727, -2.313], [2.518, 7.268, -2.313], [1.259, 0.727, -2.313], [0.0, 2.907, -2.313], [2.518, 2.907, -2.313], [0.0, 5.814, -1.799], [2.518, 5.814, -1.799], [1.259, 7.995, -1.799], [0.0, 1.454, -1.799], [3.777, 7.995, -1.799], [2.518, 1.454, -1.799], [1.259, 3.634, -1.799], [3.777, 3.634, -1.799], [0.0, 5.814, -0.257], [2.518, 5.814, -0.257], [1.259, 7.995, -0.257], [0.0, 1.454, -0.257], [3.777, 7.995, -0.257], [2.518, 1.454, -0.257], [1.259, 3.634, -0.257], [3.777, 3.634, -0.257], [1.259, 6.541, 0.257], [3.777, 6.541, 0.257], [2.518, 0.0, 0.257], [1.259, 2.18, 0.257], [0.0, 0.0, 0.257], [3.777, 2.18, 0.257], [2.518, 4.361, 0.257], [0.0, 4.361, 0.257], [1.259, 6.541, 1.799], [3.777, 6.541, 1.799], [2.518, 0.0, 1.799], [1.259, 2.18, 1.799], [0.0, 8.722, 1.799], [3.777, 2.18, 1.799], [2.518, 4.361, 1.799], [0.0, 4.361, 1.799], [2.518, 7.268, 2.313], [0.0, 7.268, 2.313], [3.777, 0.727, 2.313], [2.518, 2.907, 2.313], [1.259, 0.727, 2.313], [0.0, 2.907, 2.313], [3.777, 5.088, 2.313], [1.259, 5.088, 2.313], [2.519, 7.266, 3.852], [-0.0, 7.266, 3.85], [3.777, 0.728, 3.854], [2.518, 2.906, 3.852], [1.259, 0.727, 3.854], [0.001, 2.907, 3.853], [3.777, 5.089, 3.853], [1.26, 5.088, 3.852], [1.26, 3.635, 4.364], [3.777, 7.994, 4.365], [2.518, 1.454, 4.368], [2.518, 5.814, 4.366], [5.036, 1.454, 4.367], [1.259, 7.993, 4.365], [3.777, 3.634, 4.366], [5.037, 5.814, 4.366], [1.259, 3.633, 5.906], [3.777, 7.994, 5.907], [2.519, 1.453, 5.91], [2.518, 5.813, 5.908], [-0.0, 1.452, 5.91], [1.259, 7.992, 5.908], [3.777, 3.634, 5.909], [0.0, 5.813, 5.908], [5.036, -0.002, 6.418], [2.518, -0.002, 6.418], [1.258, 6.539, 6.419], [1.259, 2.18, 6.418], [3.777, 2.182, 6.422], [2.518, 4.359, 6.421], [3.778, 6.541, 6.419], [0.0, 4.359, 6.422], [5.034, 0.001, 7.96], [1.26, 6.54, 7.959], [2.519, 0.002, 7.961], [1.259, 2.175, 7.96], [2.518, 4.36, 7.967], [3.777, 2.178, 7.964], [-0.001, 4.359, 7.969], [3.776, 6.54, 7.961], [5.035, 2.904, 8.465], [1.259, 5.088, 8.468], [3.776, 5.09, 8.48], [1.259, 0.72, 8.462], [3.776, 0.726, 8.465], [2.519, 2.903, 8.459], [-0.0, 7.268, 8.459], [2.518, 7.269, 8.455], [1.294, 7.438, 11.774], [2.219, 3.055, 12.13], [3.717, 0.382, 12.955], [3.716, 5.727, 12.901], [1.17, 0.87, 13.34], [1.169, 5.269, 13.332], [4.847, 3.068, 13.834], [1.031, 7.424, 14.766], [4.812, 5.24, 15.6], [4.808, 0.89, 15.599], [2.326, 4.529, 15.504], [2.321, 1.607, 15.516], [3.498, 7.426, 16.33], [4.756, 3.066, 17.068], [3.471, 0.879, 17.922], [3.471, 5.254, 17.921], [0.954, 0.182, 17.926], [0.955, 5.949, 17.924], [2.192, 3.066, 18.782], [3.446, 7.426, 19.514], [2.139, 5.239, 20.252], [2.139, 0.893, 20.253], [4.626, 4.527, 20.334], [4.626, 1.605, 20.334]]}}], "run_times": ["structure search with the learned potential PET-MAD (192 atoms): 1,563 s on 16 vCPUs (AMD EPYC).", "r²SCAN relaxation in our DFT code (192 atoms): 555 s on 16 vCPUs (AMD EPYC).", "r²SCAN single point in our DFT code (192 atoms): 890 s on 16 vCPUs (AMD EPYC)."]}